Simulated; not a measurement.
{"step": "N2O* → N2* + O*", "covered_by": "CO*, 12 in the cell, or 10.7 a nm²", "face": "Mo(110)", "about": "Part of a network of reactions for the thermal atomic layer deposition of Mo on itself. The slab was cut from the crystal at rev-vdW-DF2's lattice (a = 3.149 Å), and is 6.7 Å thick, with its lowest 50% of atoms held. In rev-vdW-DF2's tests of this slab with Cl, CO and an adatom, a finer k-mesh than the energies' moved an energy of adsorption by up to 0.03 eV (1.5%), a wider cell (where the site was the same) by 0.02 eV (0.8%), and more held layers by 0.02 eV (0.9%), where the percentages are of those energies' mean size. ", "method": "Plane-wave PAW DFT in our DFT code. rev-vdW-DF2 made the structures and vibrations, from starts that learned potentials proposed, and r²SCAN+rVV10, optB88-vdW and RPBE are single points on those structures. optB88-vdW is close kin to rev-vdW-DF2, so their agreement shows little. RPBE has no dispersion, so it binds large fragments too weakly, to the slab and to each other. A star marks what is adsorbed. Energies are electronic, with no zero-point energy unless they say so. PET-MAD ran with D3 dispersion. The slab is Mo64, with its lowest 32 atoms held, in a cell of 1.12 nm² by 22.5 Å, with a dipole correction. Its k-mesh is 2×2 shifted for structures and 3×3 for energies, which are extrapolated from a Gaussian smearing of 0.2 eV. Each energy had a search for lower electronic states. rev-vdW-DF2's also tested for a magnet, and the other methods have spin only where it found one. In a bond or a structure the slab's atoms are marked (s) and the layer's (l), and z is from the slab's highest atom under the layer alone. Atoms count as bonded within 1.22 times the sum of their covalent radii plus 0.1 Å, and hollows of different stacking aren't told apart. Wavenumbers are with the slab held still, so by the reduced mass the stretch of a bond to one of its atoms is too low, by up to about half where that atom is much the lighter. The layer is held still too, so the stretch of a heavy atom's bond to one of its light atoms can be several times too low. The layer's copies are spectators, and whatever the equation names is added to them. Every structure has that same count, which stay whole on the slab but are arranged anew, and its energy is taken against the layer alone, as its own search arranged it, which needn't be the lowest way. What is added can squeeze the spectators into the rest of a small cell, which can cost more than on a wide face at this coverage. Only a metal atom that is added, bare or in a complex, may bond to spectators, and not if one of its ligands is their like. Any other bond to one counts as another species, and so as another step. Whether such a layer would form, or last at a process's temperature, isn't tested here. Each reactant and product is at its lowest found, in a cell of its own with the whole layer. But N2O* was sought by landing the free molecule, so a lower form may lie behind a barrier. A path may pass through such a form, and the values still count from the given one.", "the_layer_alone_in_rev-vdW-DF2": {"copies_by_their_bonds": {"C to 1 Mo": 8, "C to 3 Mo": 4}}, "search": "The learned potential PET-MAD began 18 scans and 40 guesses with the bonds half made, tried tops in 80 further arrangements of the spectators, and refined the lowest. DFT tried 2 of its lowest paths, and a lower one may exist. Moves between sites, of the spectators too, are taken to be faster than the step.", "known_errors": ["Against 15 barriers of small molecules on Ru, Rh, Ir and NiAl, derived from measurements (three are those of functionals that match molecular beams, one of them RPBE), the mean absolute error was 0.41 eV (46% of the mean size) in rev-vdW-DF2, 0.50 (55%) in r²SCAN+rVV10, 0.35 (39%) in optB88-vdW and 0.16 (18%) in RPBE. On average rev-vdW-DF2 put the 7 from the gas 0.56 eV (77%) too low, the 5 splittings on the surface 0.29 eV (31%) too low and the 3 recombinations 0.28 eV (22%) too high. In rev-vdW-DF2, 29 differences between them of over 0.2 eV (0.87 on average) were 58% off, and 86% had the right sign. So rev-vdW-DF2 missed our pass mark (0.2 eV and 25%, with differences under 50% off and 85% right in sign). RPBE met it. Trends between faces are barely tested. No measured case had a halogen, a precursor or a large ligand, or was on Mo or a silicide.", "That check is of clean faces. Among spectators only two values were checked, water's binding among O on Ru and CO's barrier to burning among O on Rh (with 0.44 of a layer, against the measured 0.5), and the mean absolute error was 0.18 eV (20% of the mean size) in rev-vdW-DF2, 0.33 (37%) in r²SCAN+rVV10, 0.18 (21%) in optB88-vdW and 0.27 (30%) in RPBE. These are too few for a pass.", "A lower arrangement may exist. A fragment that is no step's reactant has seldom had such a start.", "Of 161 random states and tops on covered faces, a search twice as long from another seed found one lower by over 0.1 eV for 29 (18%), by 1.12 eV at most, and only a higher one for 25. It found one for 1 of the 2 that had none.", "In 14 random cases with no spin in the narrower cells, VASP's r²SCAN+rVV10 gave the saddles' heights over their two ends within 0.008 eV of this program's on average (1.0% of their mean size), and 0.04 eV at worst."], "outcome": "The top is a saddle that was converged on DFT's forces, with a negative curvature along its mode. DFT relaxations from its two sides gave the structures before and after it. Those could stop at 0.05 eV/Å, so either may be a shelf and no true minimum.", "top_above_the_reactants_eV": {"covered": {"rev-vdW-DF2": 0.18, "r²SCAN+rVV10": 0.2, "optB88-vdW": 0.11, "RPBE": 0.1, "range": "0.10 eV, 68% of their mean size (0.09 eV without RPBE)"}}, "top_above_the_free_molecule_eV": {"covered": {"rev-vdW-DF2": -1.15, "r²SCAN+rVV10": -1.43, "optB88-vdW": -1.07, "RPBE": 0.59, "range": "2.02 eV, 191% of their mean size (0.36 eV without RPBE)", "signs": "differ, but only by RPBE's"}}, "top_above_the_products_eV": {"covered": {"rev-vdW-DF2": 2.77, "r²SCAN+rVV10": 3.02, "optB88-vdW": 2.62, "RPBE": 2.53, "range": "0.49 eV, 18% of their mean size (0.40 eV without RPBE)"}}, "reaction_energy_eV": {"covered": {"rev-vdW-DF2": -2.59, "r²SCAN+rVV10": -2.81, "optB88-vdW": -2.51, "RPBE": -2.43, "range": "0.38 eV, 15% of their mean size (0.30 eV without RPBE)", "signs": "agree"}}, "rates": {"about": "By transition-state theory, at kT/h over the highest in free energy of the top and the two sides, with no tunnelling, diffusion or count of equivalent paths. Where two fragments meet, a constant is per site, and is to be multiplied by both coverages. The adsorbate's atoms vibrate harmonically on a rigid slab, with imaginary modes and those under 50 cm⁻¹ raised to that, which understates the entropy of what is loosely bound. They leave out the layer's own vibrations and the entropy of its arrangements.", "°C": [200, 300, 400], "forward": {"rev-vdW-DF2_zero_point_change_to_the_top_eV": -0.03, "rev-vdW-DF2_prefactor_over_the_top_at_300_°C_per_s": "1.1e+13", "log10_rate_constant_per_s": {"rev-vdW-DF2": [11.4, 11.7, 11.9], "r²SCAN+rVV10": [11.2, 11.5, 11.8], "optB88-vdW": [12.2, 12.4, 12.5], "RPBE": [12.3, 12.5, 12.6], "range": [1.1, 1.0, 0.8], "range_without_RPBE": [1.0, 0.9, 0.7]}}, "backward": {"rev-vdW-DF2_zero_point_change_to_the_top_eV": -0.01, "rev-vdW-DF2_prefactor_over_the_top_at_300_°C_per_s": "7.2e+12", "log10_rate_constant_per_s": {"rev-vdW-DF2": [-16.6, -11.4, -7.8], "r²SCAN+rVV10": [-19.2, -13.6, -9.7], "optB88-vdW": [-15.0, -10.1, -6.7], "RPBE": [-14.1, -9.4, -6.0], "range": [5.1, 4.2, 3.7], "range_without_RPBE": [4.2, 3.5, 3.0]}}, "from_the_gas": {"about": "Of an ideal gas that is trapped at every collision, and then either leaves or takes this step, on 15 sites a nm². It assumes a free way to where the path begins, which may be a ready hole in the layer, so the real chance may be orders of magnitude lower.", "collisions_per_site_and_s_at_10_Pa": [12000.0, 11000.0, 10000.0], "log10_chance_per_collision_if_the_way_in_is_free": {"rev-vdW-DF2": [0.0, 0.0, 0.0], "r²SCAN+rVV10": [0.0, 0.0, 0.0], "optB88-vdW": [0.0, 0.0, 0.0], "RPBE": [-10.2, -9.1, -8.3], "range": [10.2, 9.1, 8.3], "range_without_RPBE": [0.0, 0.0, 0.0]}}}, "in_rev-vdW-DF2": {"apart": {"N2O*": "N to 3 Mo; N to 1 Mo; O to 2 Mo", "N2*": "N to 3 Mo (×2)", "O*": "O to 3 Mo"}, "along_the_path": {"before": {"eV_against_the_top_on_the_structures_mesh": -0.07, "parting_N2–O3_Å": 1.42, "bonded": "N to 3 Mo; N to 1 Mo; O to 1 Mo"}, "top": {"eV_against_the_top_on_the_structures_mesh": 0.0, "parting_N2–O3_Å": 1.65, "bonded": "N to 3 Mo; N to 1 Mo; O to 1 Mo"}, "after": {"eV_against_the_top_on_the_structures_mesh": -1.12, "parting_N2–O3_Å": 3.18, "bonded": "N to 3 Mo; N to 2 Mo; O to 1 Mo"}}, "at_the_top": {"bonds_to_the_slab_Å": {"N1–Mo(s)": [2.04, 2.13, 2.2], "N2–Mo(s)": [2.22], "O3–Mo(s)": [1.88]}, "own_bonds_Å": {"N1–N2": 1.28, "N2–O3": 1.65}, "bader_charge_e": -1.47, "bader_charges_e": {"N1": -0.73, "N2": -0.06, "O3": -0.68}, "work_function_eV": {"the_layer_alone": 6.63, "with_it": 6.77}, "wavenumbers_cm-1": "389i 181 242 319 433 456 541 628 1178", "to_the_nearest_spectators_Å": ["N2–C(l) 2.84", "O3–C(l) 2.93", "N1–C(l) 2.94"], "structure_Å": "N1 0.00 0.00 1.25; N2 0.07 -1.03 2.00; O3 1.64 -1.52 1.87; Mo(s) 1.30 0.80 -0.10; Mo(s) -0.47 -1.71 -0.04; Mo(s) -1.45 0.86 -0.05; Mo(s) 2.28 -1.83 0.13; C(l) -0.04 -3.86 1.88; C(l) 4.54 -1.15 1.91; C(l) -0.34 2.87 1.79"}}, "notes": ["On the clean face's lowest proposed path DFT found no saddle, as it only falls towards the products, so there is no top to compare.", "In RPBE the reactant lies above the free molecule at this structure, so barriers and rates from that state mean little there."], "doubts": ["The barrier to getting through the layer from the gas has no estimate here, and may be what limits this step.", "Some of these results are doubtful; see the notes after them."], "notes_on_the_results": {"doubts": ["In rev-vdW-DF2 2 of 6 starts of N2O* didn't stay as they were. The lowest of those became N2* + O*, 2.09 eV below the given state, which may be short-lived."]}, "run_times": ["a search for a fragment's layers with the learned potential PET-MAD (104 atoms): 2,762 s on 16 vCPUs (AMD EPYC).", "anneals by molecular dynamics, and relaxations with a learned potential, and not DFT (88 atoms): 91 s on one shared H100.", "relaxations with a learned potential, and not DFT (88 atoms): 1 s on one shared H100.", "rev-vdW-DF2 relaxation of a slab in our DFT code, 5 runs (88 atoms): 81 to 231 s each on 16 vCPUs (AMD EPYC, Intel Xeon).", "rev-vdW-DF2 single point on a slab in our DFT code, with a search for lower electronic states, 3 runs (88 to 91 atoms): 35 to 591 s each on 16 vCPUs (AMD EPYC, Intel Xeon).", "a search for a fragment's poses with the learned potential PET-MAD (67 atoms): 565 s on 16 vCPUs (AMD EPYC).", "a search for a step's saddles with the learned potential PET-MAD, 2 runs (67 to 91 atoms): 961 to 1,249 s each on 16 vCPUs (AMD EPYC, Intel Xeon).", "a search for a fragment's poses among spectators with the learned potential PET-MAD (91 atoms): 554 s on 16 vCPUs (AMD EPYC).", "rev-vdW-DF2 search for a saddle and its ends in our DFT code, with the learned potential PET-MAD choosing the steps (91 atoms): 778 s on 16 vCPUs (AMD EPYC).", "r²SCAN+rVV10 single point on a slab in our DFT code, with a search for lower electronic states, 2 runs (88 to 91 atoms): 129 to 269 s each on 16 vCPUs (AMD EPYC, Intel Xeon).", "optB88-vdW single point on a slab in our DFT code, with a search for lower electronic states, 2 runs (88 to 91 atoms): 55 to 57 s each on 16 vCPUs (AMD EPYC).", "RPBE single point on a slab in our DFT code, with a search for lower electronic states, 2 runs (88 to 91 atoms): 42 to 56 s each on 16 vCPUs (AMD EPYC, Intel Xeon).", "rev-vdW-DF2 force constants of an adsorbate by finite differences in our DFT code (91 atoms): 439 s on 16 vCPUs (Intel Xeon)."]}